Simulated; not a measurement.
{"formula": "Pb2O3", "space_group": "P2_1/c", "property": "relaxed structure and ground state", "method": {"name": "r²SCAN0", "program": "dft", "in_general": "The crystal is relaxed with density functional theory in a plane-wave PAW code, using r²SCAN0, a hybrid of r²SCAN with a quarter of exact exchange, with spin. DFT starts from a learned potential's guess (PET-MAD or PET-OMat) where that lies near the starting structure, and from the starting structure too where the guess goes far. A few collinear magnetic orders are tried wherever a moment survives, and the relaxation keeps the starting symmetry unless such an order lowers it. All this is at 0 K, for perfectly ordered crystals, without zero-point energy, spin–orbit coupling, a Hubbard U or long-range dispersion forces. Here r²SCAN relaxes each crystal first and searches its magnetic orders. r²SCAN0 then relaxes it again on a coarser k-mesh, and its energy is corrected to the usual mesh by the change that r²SCAN shows between the two. In HSE06, where we tested it, that leaves an error of about 2 meV per atom in an insulator, and up to 20 in a metal. Where both functionals give a crystal no moments and a gap of over 0.15 eV, and r²SCAN shows that the coarser mesh displaces its structure, that is corrected in the same way.", "caveats": ["Here k is in the reciprocal axes of the conventional cell. r²SCAN0 is meant for wide gaps. In our tests, those that it put under 5 eV were 0.8 eV too wide on average.", "Spin–orbit coupling, which is left out, may narrow this gap. In our tests on 186 insulators with lead, pooled over methods from PBE and r²SCAN to hybrids and G₀W₀, it took 0.3 eV off the gap in the median, and up to 1.4."]}, "structure": {"cell": {"a": 7.556, "b": 5.61, "c": 7.832, "beta": 113.1}, "sites": [["Pb", "4e", 0.0845, 0.2459, 0.1167], ["Pb", "4e", 0.3879, 0.742, 0.8452], ["O", "4e", 0.0571, 0.0733, 0.3565], ["O", "4e", 0.1887, 0.5878, 0.5521], ["O", "4e", 0.3633, 0.1258, 0.7563]], "relaxed_in": "r²SCAN0", "starting_structure": "a calculated one from the Materials Project", "before_relaxation": {"space_group": "P2_1/c", "cell": {"a": 7.601, "b": 5.681, "c": 7.851, "beta": 112.93}, "sites": [["Pb", "4e", 0.0886, 0.2456, 0.1171], ["Pb", "4e", 0.3877, 0.7417, 0.8539], ["O", "4e", 0.0663, 0.0675, 0.3596], ["O", "4e", 0.1906, 0.5912, 0.5504], ["O", "4e", 0.3687, 0.1269, 0.7651]]}}, "values": {"volume_Å3_per_atom": 15.27, "density_g_per_cm3": 10.06, "formation_energy_eV_per_atom": -1.01, "band_gap_eV": 3.03, "least_direct_gap_eV": 3.25, "magnetic_order": "none"}, "notes_on_the_results": {"notes": ["Relaxed Pb₂O₃: space group P2_1/c, 20 atoms in the primitive cell, 15.27 Å³ per atom, 10.06 g/cm³", "Neighbours: Pb1 has 6 O at 2.08 to 2.21 Å [PbO₆ octahedron, angles 80 to 97°]. Pb2 has 4 O (3 at 2.25 to 2.40 and 1 at 2.78 Å) [PbO₄, with angles of 82 to 164°; 2 more O at 3.04 to 3.09 Å]. O1 has 3 Pb (1 at 2.18, 1 at 2.19 and 1 at 2.21 Å). O2 has 4 Pb (3 at 2.16 to 2.36 and 1 at 2.78 Å). O3 has 3 Pb (1 at 2.08, 1 at 2.25 and 1 at 2.40 Å). The shortest Pb–Pb distance is 3.28 Å.", "Formation energy: −1.010 eV per atom, from fcc Pb (space group Fm-3m) and O₂ molecules.", "Magnetism: no moments.", "r²SCAN had relaxed the crystal to 15.63 Å³ per atom.", "Band gap (r²SCAN0): 3.03 eV, indirect, from a point near k = (0, 0.17, 0) to the zone-boundary point k = (0.5, 0, 0). The least direct gap is 3.25 eV, at the zone-boundary point k = (0.5, 0, 0). Spin–orbit coupling, which is left out, may narrow this gap. In our tests on 186 insulators with lead, pooled over methods from PBE and r²SCAN to hybrids and G₀W₀, it took 0.3 eV off the gap in the median, and up to 1.4. On this structure r²SCAN's gap is 1.54 eV, and its least direct gap is 1.71 eV. Here k is in the reciprocal axes of the conventional cell. r²SCAN0 is meant for wide gaps. In our tests, those that it put under 5 eV were 0.8 eV too wide on average."]}, "run_times": {"this_calculation": ["r²SCAN single point, 2 runs (20 atoms): 13 s (24 k-points) and 14 s (36 k-points, spin-polarised) on 4 vCPUs (AMD EPYC).", "r²SCAN single point, 2 runs (20 atoms): 8 s (192 k-points) and 12 s (120 k-points) on 16 vCPUs (AMD EPYC).", "r²SCAN relaxation (20 atoms, 36 k-points, 7 steps): 8 s on 16 vCPUs (AMD EPYC).", "r²SCAN0 relaxation (20 atoms, 24 k-points, 7 steps): 72 s on 16 vCPUs (AMD EPYC).", "r²SCAN single point with band energies, 2 runs (20 atoms, 36 k-points): 11 s (bands at 93 k-points) and 28 s (bands at 50 k-points) on 16 vCPUs (Intel Xeon).", "r²SCAN single point with band energies (20 atoms, 36 k-points, bands at 17 k-points): 20 s on 4 vCPUs (AMD EPYC).", "r²SCAN0 single point with band energies (20 atoms, 36 k-points, bands at 3 k-points): 31 s on 16 vCPUs (AMD EPYC).", "Together these used 48 vCPU-minutes."]}}